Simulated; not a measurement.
{"formula": "C32H36Al2Cl2CrN2S2", "space_group": "P-1", "property": "Bader charges", "method": {"name": "r²SCAN+rVV10, with Bader's analysis of the density", "program": "our DFT code", "known_error": "In our tests on over 100 crystals, our DFT code's and VASP's mean charges of an element differed by 0.01 e in the median, and by about 0.3 e at most, in perchlorates, where our DFT code's match a calculation with all the electrons."}, "notes": ["Sites are numbered by element in the order of the structure's list, and are given only where an element's atoms differ by 0.05 e or more.", "A Bader charge is not an oxidation state: in a salt it's usually smaller, and in an alloy it also counts how the atoms share the space.", "Our own script averages the atoms' charges, and gives any maximum of the density on a bond between two like atoms of a non-metal or metalloid to those atoms.", "The remaining notes are on the crystal's structure and ground state.", "Without a U, the gap in r²SCAN+rVV10 of a compound with moments on an open d shell can be several times too narrow.", "r²SCAN+rVV10 can choose the wrong magnetic order, or give one to a crystal that really has none."], "caution": "The crystal's structure or ground state is in some doubt; see the notes after the results.", "values": {"mean_charges_e": {"N": -1.45, "H": 0.02, "Cr": 1.33, "Al": 2.37, "C": -0.08, "S": 0.15, "Cl": -0.76}, "charges_of_unlike_sites_e": {"H1": -0.01, "H2": 0.08, "H3": -0.02, "H4": 0.02, "H5": -0.01, "H6": -0.02, "H7": -0.02, "H8": 0.02, "H9": 0.0, "H10": -0.01, "H11": 0.06, "H12": 0.06, "H13": -0.01, "H14": -0.01, "H15": 0.07, "H16": 0.06, "H17": 0.07, "H18": -0.02, "C1": -0.18, "C2": 0.32, "C3": -0.7, "C4": -0.01, "C5": -0.03, "C6": 0.32, "C7": -0.18, "C8": -0.01, "C9": -0.02, "C10": -0.69, "C11": -0.02, "C12": -0.04, "C13": -0.01, "C14": -0.01, "C15": -0.02, "C16": -0.03}, "mean_basin_volumes_Å3": {"N": 11.5, "H": 7.0, "Cr": 12.5, "Al": 5.1, "C": 10.9, "S": 24.7, "Cl": 29.3}}, "structure": {"cell": {"a": 9.159, "b": 9.781, "c": 9.785, "alpha": 106.31, "beta": 94.19, "gamma": 107.3}, "sites": [["N", "2i", 0.0276, 0.2168, 0.1442], ["H", "2i", 0.0346, 0.1662, 0.558], ["H", "2i", 0.1354, 0.3721, 0.8015], ["H", "2i", 0.15, 0.3293, 0.5295], ["H", "2i", 0.1889, 0.8902, 0.1004], ["H", "2i", 0.1958, 0.0198, 0.4103], ["H", "2i", 0.2651, 0.7191, 0.6569], ["H", "2i", 0.2815, 0.8493, 0.5636], ["H", "2i", 0.2838, 0.1431, 0.0776], ["H", "2i", 0.3213, 0.1948, 0.4087], ["H", "2i", 0.3011, 0.1574, 0.5738], ["H", "2i", 0.3331, 0.5012, 0.025], ["H", "2i", 0.3559, 0.7606, 0.1744], ["H", "2i", 0.3903, 0.9346, 0.8913], ["H", "2i", 0.4, 0.0652, 0.7977], ["H", "2i", 0.408, 0.6603, 0.4168], ["H", "2i", 0.3805, 0.4407, 0.6545], ["H", "2i", 0.4461, 0.6999, 0.8262], ["H", "2i", 0.5119, 0.9445, 0.7604], ["Cr", "1a", 0, 0, 0], ["Al", "2i", 0.0535, 0.8411, 0.6886], ["C", "2i", 0.0543, 0.5599, 0.8244], ["C", "2i", 0.0672, 0.7066, 0.9066], ["C", "2i", 0.1038, 0.206, 0.4809], ["C", "2i", 0.1486, 0.4859, 0.8671], ["C", "2i", 0.1768, 0.777, 0.0329], ["C", "2i", 0.1888, 0.3104, 0.193], ["C", "2i", 0.2273, 0.4576, 0.2879], ["C", "2i", 0.2373, 0.1414, 0.4679], ["C", "2i", 0.2587, 0.5584, 0.9924], ["C", "2i", 0.2638, 0.8338, 0.6689], ["C", "2i", 0.272, 0.7037, 0.0755], ["C", "2i", 0.3087, 0.256, 0.1528], ["C", "2i", 0.3815, 0.5469, 0.3429], ["C", "2i", 0.3986, 0.9502, 0.7852], ["C", "2i", 0.4629, 0.3447, 0.2073], ["C", "2i", 0.4995, 0.4899, 0.3028], ["S", "2i", 0.077, 0.5275, 0.3398], ["Cl", "2i", 0.0945, 0.0922, 0.8143]], "relaxed_in": "r²SCAN+rVV10", "starting_structure": "a measured one from the Crystallography Open Database"}, "ground_state": {"method": "r²SCAN+rVV10", "program": "our DFT code", "energy_above_hull_meV_per_atom": 220, "magnetic_order": "ferromagnetic", "kind_of_order_is_decided_in_this_method": false}, "notes_on_the_results": {"notes": ["The basins leave out 5% of the cell, where the density is under 0.001 electrons per bohr³.", "The remaining notes are on the crystal's structure and ground state.", "Its volume ends 6% smaller than in the measured structure from which it began. The calculation leaves out thermal and zero-point expansion.", "The magnetic order is undecided, since the lowest states are too close to rank with confidence. The spins lie 9.2 Å or more apart and hardly couple, so they would be paramagnetic at all but the lowest temperatures."]}, "run_times": {"this_property": ["Our DFT code, r²SCAN+rVV10 single point with Bader charges (77 atoms, 60 k-points, spin-polarised): 3.0 min on 16 vCPUs (Intel Xeon)."]}}